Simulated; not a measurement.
{"formula": "SrAuAl4Ge2", "space_group": "R-3m", "property": "surface energy and work function", "of": {"face": "(1 0 -1 1)", "termination": "half a plane of Sr, with Al at 0.70 Å beneath it as cut"}, "method": {"name": "r²SCAN on a slab", "program": "dft", "known_error": "In our r²SCAN tests, work functions were 0.2 eV too low on average and up to 0.7 (37 faces of 16 crystals), and five elements' mean surface energies within 21% of measurement; compounds' are untested."}, "notes": ["The surface stress is rough: in our test on one face of a metal, it went from 0.8 to 1.9 N/m with the mesh and the thickness.", "The cut leaves half of one plane on each side, and a face that ends in a whole plane can have very different values.", "The cut breaks 6.4 Sr–Ge (3.18 Å), 4.3 Al–Ge (2.58 Å) and 4.3 Au–Al (2.59 Å) bonds per nm², besides 8.6 Al–Al (2.99 to 3.01 Å) contacts, for the two new faces together.", "The slab is bare and stoichiometric. A learned potential (PET-OMat) chose its cut and starting positions, from which r²SCAN relaxed it. A reconstruction may have been missed, and no other thickness was tried.", "The values leave out spin–orbit coupling."], "structure": {"cell": {"a": 4.213, "c": 33.104}, "sites": [["Sr", "3a", 0, 0, 0], ["Au", "3b", 0, 0, 0.5], ["Al", "6c", 0, 0, 0.1934], ["Al", "6c", 0, 0, 0.4209], ["Ge", "6c", 0, 0, 0.2714]], "relaxed_in": "r²SCAN", "starting_structure": "a calculated one, made by putting other elements into a structure from the Materials Project or the Crystallography Open Database and relaxing it with the learned potential PET-OMat", "slab": {"atoms": 48, "thickness_A": 10.9, "surface_cell": {"a": 8.43, "b": 11.3, "gamma": 100.7}}}, "values": {"surface_energy_J_per_m2": 1.05, "work_function_eV": 3.38, "tensile_surface_stress_averaged_over_directions_N_per_m": 0.6, "outer_atoms_move_out_from_slab_middle_A": {"Sr": -0.01}}, "ground_state": {"method": "r²SCAN", "program": "dft", "energy_above_hull_meV_per_atom": 0, "magnetic_order": "none"}, "notes_on_the_results": {"notes": ["Another cut of this face gives 1.1 J/m², as the mean of its two sides."]}, "run_times": {"this_property": ["The learned potential PET-OMat, first guess at the structure, which DFT may not use (8 atoms): 10 s on 4 vCPUs (AMD EPYC).", "The learned potential PET-OMat, screening and relaxations of candidate slabs, 3 runs (at most 112 atoms): from 21 s (1 face) to 4.4 min (14 faces) on 16 vCPUs, summing to 5.6 min.", "r²SCAN relaxation in a fixed cell, 4 runs (cell with vacuum): from 13 s (16 atoms, 45 k-points, 6 steps) to 83 s (24 atoms, 36 k-points, 6 steps) on 16 vCPUs, summing to 3.4 min.", "r²SCAN single point, 8 runs: from 13 s (16 atoms, 104 k-points, cell with vacuum) to 3.0 min (48 atoms, 35 k-points, cell with vacuum) on 16 vCPUs, summing to 8.5 min.", "Together these used 4.7 vCPU-hours.", "These runs were for 4 cuts of its faces together."]}}